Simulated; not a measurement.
{"title": "A matched pair for the selective deposition of Mo: MoCl₅, with Si(nPr)(OMe)₃ as the inhibitor, on Si₃N₄ and on SiO₂", "precursor": "MoCl₅ [molybdenum pentachloride]", "inhibitor": "Si(nPr)(OMe)₃ [trimethoxy(propyl)silane]", "co-reactant": "H₂ [hydrogen]", "series": ["Selective deposition: MoCl₅ [molybdenum pentachloride], after Si(nPr)(OMe)₃ [trimethoxy(propyl)silane], on two surfaces. The first is each member in turn, and the second is amorphous SiO₂ with 4.1 OH per nm²", "Selective deposition: MoCl₅ [molybdenum pentachloride], after each inhibitor, on two surfaces. The first is amorphous Si₃N₄ with 4.3 NH₂ and 4.3 NH per nm², and the second is amorphous SiO₂ with 4.1 OH per nm²"], "method": "Plane-wave PAW DFT, on periodic slabs. Learned potentials quenched any glass and proposed the poses and paths, and r²SCAN+rVV10 refined the lowest, so it gives the structures, bond lengths and charges. The other functionals' energies are single points on those structures, with hybrids only where the slab has a gap. A lower pose or path may exist, and only a few sorts of first reaction were searched. On a layer those were up to three sorts at what is left of the surface, and one attack on the inhibitor.", "known_errors": "Such calculations failed our test of whether they predict a measured selectivity. A kinetic rule, which we fixed beforehand, turned their energies into a call of growth on one surface, on the other, or with no selectivity. It was right for 22 of 50 published cases (44%), where always saying “no selectivity” is right for 25. Of the 25 selective cases it got 6 and had 3 backwards, and it called 9 of the other 25 selective. Where all the functionals agreed it was right for 19 of 38. On 24 further cases it got 11, as does that same guess. This tests the slabs, the energies and that rule together, and says nothing of any one energy's accuracy. The simpler comparisons of rates that are given here weren't tested themselves, and neither they nor the methods' agreement should be read as a forecast of whether or where a film grows. Each surface is one small, ideal patch, which is taken to stay as it is. A rate is that of the most reactive site that was found, however scarce, so a face with few such sites can seem as reactive as one with many. Steps, grain boundaries, dirt, later reactions, the precursor's decomposition in the gas and the growth of nuclei are left out, so a ratio of first steps' rates isn't a film's selectivity. This method's transition states missed our check against measurements: r²SCAN+rVV10 put 18 of 19, mostly of small molecules on silicon and metals, lower against the gas than experiments do, and was off by 0.38 eV on average (76% of their mean size, or 3.7 decades in a rate at 250 °C), and rev-vdW-DF2 by 0.30 eV (59%). A second check judged r²SCAN+rVV10's mean errors by pass marks that we fixed beforehand. Its measurements are mostly of small molecules, and its desorptions mostly of weakly bound ones, near 200 K. The 55 free-energy barriers to desorption from metals were 22% off, mostly too high, which passes, but is no better than guessing one value for all (rev-vdW-DF2 was 30% off, mostly too low, and misses). Without Au and Ag r²SCAN+rVV10's error is 32%, which would miss. The 31 on bare oxides and graphite were 18% off, which passes (rev-vdW-DF2 was 29% off, and misses). The 20 prefactors of desorption were 1.5 decades off, mostly too high, which only just passes, but is no better than guessing one value for all. The 16 free-energy barriers to a first reaction on metals were 26% off, mostly too low, which misses (rev-vdW-DF2 was 26% off, mostly too low, and misses). The 14 free-energy barriers to a layer's decomposition on metals were 51% off, mostly too high, which misses, and is no better than guessing one value for all (rev-vdW-DF2 was 50% off, and misses). The worst was four times too high, in a perfect layer that left its fragments no free site, and 3 more layers gave no value. The 10 chances that a precursor reacts at a collision were 4.2 decades off, too high in 8, which misses, and is no better than guessing one value for all (rev-vdW-DF2 was 4.0 decades off, too high in 8, and misses). About half of those references are our estimates from the dose that saturates a face, whereas the calculation is for its best site. The 12 chances that H₂ or CH₄ reacts at a collision with a metal were 1.6 decades off, too high in 12, which passes (rev-vdW-DF2 was 1.0 decades off, too high in 10, and passes). The 43 full layers' densities were 27% off, which misses. On metals the outcome was right for 42 of 43 molecules that react on heating, and 18 of 27 that leave whole, which misses. Another 5 of its slowest cases hadn't ended. No rate was checked for a precursor of Mo, Ru or Hf, on a native oxide, or for any precursor on a layer. The Si₃N₄ slab isn't in its lowest form. The values here count from the slab as it was prepared, unless they say otherwise. The SiO₂ slab isn't in its lowest form. The values here count from the slab as it was prepared, unless they say otherwise.", "definitions": "Energies are electronic ones, in eV, with no zero-point term. A binding energy, a top and a reaction energy count from the surface and the molecule apart, and are negative where they lie lower. A reaction's top is its highest saddle, or what stands in for one, and its products may lie higher still. Its barrier is that top above the whole molecule's bound state, as it's given. No barrier was searched between that state and the gas or a path's start, so the desorption barrier is taken as the binding's size. A reaction's values are those of the site where its path was followed, and its product may lie lower at another. A table of the fastest reaction's rates takes each method's own fastest at each temperature. But on a layer each reaction's way in from the gas was followed too, and gives the top where it's the harder step. A layer's loss counts from the intact layer, with any co-reactant apart. It's that of one of the better-held molecules, so a weaker one may go sooner, and the last ones later. A method that has no value for it is given r²SCAN+rVV10's in the fates. Those and the uptakes are a freshly dosed layer's, before any co-reactant. A star marks what is bound to the surface, and ·H a molecule or ligand that has taken up a hydrogen.", "rates": {"about": "Rates are by transition-state theory, from each named method's energies on r²SCAN+rVV10's structures, with a value for each temperature. The spread is the range of the methods' logarithms. rev-vdW-DF2 and optB88-vdW are close kin, so their agreement shows little. Gases are ideal, with their translation, rigid rotation, symmetry number and spin. Calculated vibrations are r²SCAN+rVV10's harmonic ones, of the whole molecule and of the surface's light atoms that it engages. A small imaginary one counts as real, and any under 50 cm⁻¹ is raised to that. Vibrations from the clean face are r²SCAN+rVV10's harmonic ones for the same sort of state without the inhibitor, so they leave out any entropy that crowding takes. Estimated vibrations come from a rule of ours, which turns a gas's rigid motions into soft vibrations and is fitted to calculated ones, so their prefactors are only typical ones. On 919 calculated states, most of them outside that fit, it misses the free energy's thermal part by 12% on average (about 13-fold in a rate at 280 °C), and by far more with bulky ligands, so it's shifted to match a like calculated state where there is one. Every site is taken to cover 0.2 nm², to match the calculated one, to ignore its neighbours and to trap each molecule that strikes it while it's empty. Desorption follows from that by detailed balance. “At once” marks a constant over kT/h, about 10¹³ s⁻¹, where this theory fails and no spread is given. A reaction's rate is how fast an unreacted site is converted for good, if that were its only reaction. A product can fall back until its by-product leaves, or until a further step uses it up, which is assumed to take a second. Only the time that a site spends unreacted is counted, so a rate can exceed that step's. A layer's group that leaves as a molecule counts as lost only once it's in the gas. The rate includes the wait for a molecule, so it can't exceed the collisions, and methods that all reach that limit may still differ on the barrier. Tunnelling, other conformers and a weakly bound molecule's free gliding are left out, so the spread isn't the whole error. These are single steps on an ideal face, and not rates of growth.", "celsius": [250, 400, 550], "pressures_Pa": {"inhibitor": 100, "co-reactant": 100}}, "surfaces": {"Si₃N₄": {"is": "amorphous Si₃N₄ with 4.3 NH₂ and 4.3 NH per nm²", "note": "This is one patch of 1.2 nm² of one glass, whose sites differ from each other and from other patches'. Its top has tetrahedra that share an edge, which may be unusually reactive.", "slab's_band_edges_from_the_vacuum_eV": {"r²SCAN+rVV10": {"highest_filled": -4.53, "lowest_empty": -0.76}, "HSE06-D3(BJ)": {"highest_filled": -5.15, "lowest_empty": -0.75}}}, "SiO₂": {"is": "amorphous SiO₂ with 4.1 OH per nm²", "note": "This is one patch of 1.5 nm² of one glass, whose sites differ from each other and from other patches'. It has strained small rings, and hollows about 5 Å deep.", "slab's_band_edges_from_the_vacuum_eV": {"r²SCAN+rVV10": {"highest_filled": -8.15, "lowest_empty": -1.93}, "HSE06-D3(BJ)": {"highest_filled": -9.09, "lowest_empty": -1.75}}}}, "precursor_on_the_clean_surfaces": {"Si₃N₄": {"cell": "1.16 nm², 105 atoms before the gas, 1×1 k-points and 510 eV", "doubts": ["Some of these results are doubtful; see the notes after them."], "whole_molecule": {"held_by": "1 bond between its Mo and the face's N and 2 hydrogen bonds between its Cl and the face's H", "shortest_distances_Å": {"its Mo to the face's N": 1.88, "its Cl to the face's H": 2.08}, "its_most_stretched_bond": "Mo–Cl, by 10%", "bader_charge_of_the_bound_molecule_e": -0.68, "binding_energy_eV": {"r²SCAN+rVV10": -2.49, "rev-vdW-DF2": -2.27, "optB88-vdW": -2.47, "HSE06-D3(BJ)": -2.83, "spread": "0.56 eV (22%)"}, "vibrations": "calculated", "desorption": {"log10_prefactor_per_second_at_400_C": 18.3, "log10_rate_constant_per_second": {"r²SCAN+rVV10": [-4.3, 0.8, 3.9], "rev-vdW-DF2": [-2.2, 2.4, 5.2], "optB88-vdW": [-4.1, 0.9, 4.1], "HSE06-D3(BJ)": [-7.5, -1.8, 1.9], "spread": [5.3, 4.2, 3.3]}}}, "fastest_reaction_by_r²SCAN+rVV10_at_400_C": {"equation": "N–H* + MoCl₅ → N–MoCl₄* + HCl", "sort": "exchange of its Cl with the face's N–H", "lengths_at_its_top_Å": {"N–H, parting": 3.25, "Mo–Cl, parting": 3.53, "Mo–N, forming": 1.92}, "vibrations": "calculated", "log10_prefactor_per_second_at_400_C": 12.4, "notes_on_the_results": {"doubts": ["At its path's end the HCl has given its proton to another atom, so its desorption energy includes its forming again."]}}, "other_reactions": [{"equation": "MoCl₅ → MoCl₅*, with new covalent bonds", "r²SCAN+rVV10": {"reaction_energy_eV": -1.59}, "notes_on_the_results": {"doubts": ["At 400 °C its product mostly falls back."]}}], "notes_on_the_results": {"doubts": ["One of the face's protons moved to, or well towards, another atom under the bound molecule. The binding includes that, and no barrier to it was searched for."]}}, "SiO₂": {"cell": "1.45 nm², 101 atoms before the gas, 1×1 k-points and 540 eV", "whole_molecule": {"held_by": "1 bond between its Mo and the face's O and 1 hydrogen bond between its Cl and the face's H", "shortest_distances_Å": {"its Mo to the face's O": 2.28, "its Cl to the face's H": 2.11}, "bader_charge_of_the_bound_molecule_e": -0.04, "binding_energy_eV": {"r²SCAN+rVV10": -1.08, "rev-vdW-DF2": -0.9, "optB88-vdW": -1.18, "HSE06-D3(BJ)": -1.15, "spread": "0.28 eV (26%)"}, "vibrations": "calculated", "desorption": {"log10_prefactor_per_second_at_400_C": 17.6, "log10_rate_constant_per_second": {"r²SCAN+rVV10": [8.3, 10.4, 11.7], "rev-vdW-DF2": [11.7, 12.8], "optB88-vdW": [7.4, 9.7, 11.1], "HSE06-D3(BJ)": [7.6, 9.9, 11.3]}}}, "fastest_reaction_by_r²SCAN+rVV10_at_400_C": {"equation": "O–H* + MoCl₅ → O–MoCl₄* + HCl", "doubts": ["Some of these results are doubtful; see the notes after them."], "sort": "exchange of its Cl with the face's O–H", "lengths_at_its_top_Å": {"O–H, parting": 1.83, "H–Cl, forming": 1.31, "Mo–O, forming": 1.96}, "vibrations": "calculated", "log10_prefactor_per_second_at_400_C": 13.3, "notes_on_the_results": {"doubts": ["Another proposed path, which might be lower, came to nothing in DFT."]}}, "other_reactions": [{"equation": "MoCl₅ → MoCl₄* + Cl*", "no_result": "DFT followed it, but its top, its product or its rate was unsound, so its values are left out. As calculated it wasn't clearly faster than those that are given, though it might be."}]}}, "inhibitor_on_the_clean_surfaces": {"Si₃N₄": {"cell": "1.16 nm², 105 atoms before the gas, 1×1 k-points and 540 eV", "whole_molecule": {"held_by": "3 hydrogen bonds between its O and the face's H", "shortest_distances_Å": {"its O to the face's H": 2.13}, "bader_charge_of_the_bound_molecule_e": -0.01, "binding_energy_eV": {"r²SCAN+rVV10": -0.92, "rev-vdW-DF2": -0.81, "optB88-vdW": -1.1, "HSE06-D3(BJ)": -0.98, "ωB97M-V": -1.02, "spread": "0.29 eV (32%)"}, "vibrations": "calculated", "desorption": {"log10_rate_constant_per_second": {"r²SCAN+rVV10": [11.8, "at once", "at once"], "rev-vdW-DF2": [12.9, "at once", "at once"], "optB88-vdW": [10.1, 12.2, "at once"], "HSE06-D3(BJ)": [11.3, 13.1, "at once"], "ωB97M-V": [10.9, 12.8, "at once"], "spread": [2.8, null, null]}}}, "fastest_reaction_by_r²SCAN+rVV10_at_400_C": {"equation": "N–H* + Si(nPr)(OMe)₃ → N–Si(nPr)(OMe)₂* + MeOH", "sort": "exchange of its OMe with the face's N–H", "lengths_at_its_top_Å": {"N–H, parting": 1.06, "Si–O, parting": 2.54, "H–O, forming": 1.56, "Si–N, forming": 1.83}, "barrier_eV": {"r²SCAN+rVV10": 1.37, "rev-vdW-DF2": 1.28, "optB88-vdW": 1.34, "HSE06-D3(BJ)": 1.37, "ωB97M-V": 1.48, "spread": "0.20 eV (15%)"}, "top_eV": {"r²SCAN+rVV10": 0.45, "rev-vdW-DF2": 0.47, "optB88-vdW": 0.24, "HSE06-D3(BJ)": 0.4, "ωB97M-V": 0.47, "spread": "0.23 eV (51%)"}, "reaction_energy_with_the_by_product_in_the_gas_eV": {"r²SCAN+rVV10": -0.14, "rev-vdW-DF2": -0.08, "optB88-vdW": -0.25, "HSE06-D3(BJ)": -0.33, "ωB97M-V": -0.2, "spread": "0.25 eV (179%)"}, "desorption_barrier_of_the_by_product_eV": {"r²SCAN+rVV10": 0.53, "rev-vdW-DF2": 0.48, "optB88-vdW": 0.59, "HSE06-D3(BJ)": 0.5, "ωB97M-V": 0.55, "spread": "0.11 eV (21%)"}, "vibrations": "calculated", "log10_prefactor_per_second_at_400_C": 10.9}, "log10_rate_of_the_fastest_reaction_per_site_per_second": {"r²SCAN+rVV10": [-8.2, -7.2, -6.5], "rev-vdW-DF2": [-8.5, -7.4, -6.6], "optB88-vdW": [-6.2, -5.6, -5.2], "HSE06-D3(BJ)": [-7.7, -6.8, -6.2], "ωB97M-V": [-8.4, -7.3, -6.6], "spread": [2.3, 1.8, 1.4]}}, "SiO₂": {"cell": "1.45 nm², 101 atoms before the gas, 1×1 k-points and 540 eV", "whole_molecule": {"held_by": "2 hydrogen bonds between its O and the face's H", "shortest_distances_Å": {"its O to the face's H": 1.68}, "bader_charge_of_the_bound_molecule_e": 0.07, "binding_energy_eV": {"r²SCAN+rVV10": -1.42, "rev-vdW-DF2": -1.36, "optB88-vdW": -1.7, "HSE06-D3(BJ)": -1.54, "ωB97M-V": -1.47, "spread": "0.34 eV (24%)"}, "vibrations": "calculated", "desorption": {"log10_prefactor_per_second_at_400_C": 20.3, "log10_rate_constant_per_second": {"r²SCAN+rVV10": [7.8, 10.6, 12.4], "rev-vdW-DF2": [8.5, 11.1, 12.8], "optB88-vdW": [5.2, 8.5, 10.7], "HSE06-D3(BJ)": [6.7, 9.7, 11.6], "ωB97M-V": [7.4, 10.3, 12.1], "spread": [3.3, 2.6, 2.1]}}}, "fastest_reaction_by_r²SCAN+rVV10_at_400_C": {"equation": "O–H* + Si(nPr)(OMe)₃ → O–Si(nPr)(OMe)₂* + MeOH", "sort": "exchange of its OMe with the face's O–H", "lengths_at_its_top_Å": {"O–H, parting": 1.36, "Si–O, parting": 1.78, "H–O, forming": 1.08, "Si–O, forming": 2.09}, "barrier_eV": {"r²SCAN+rVV10": 1.37, "rev-vdW-DF2": 1.32, "optB88-vdW": 1.45, "HSE06-D3(BJ)": 1.47, "ωB97M-V": 1.46, "spread": "0.15 eV (11%)"}, "top_eV": {"r²SCAN+rVV10": -0.06, "rev-vdW-DF2": -0.04, "optB88-vdW": -0.26, "HSE06-D3(BJ)": -0.07, "ωB97M-V": -0.01, "spread": "0.25 eV"}, "reaction_energy_with_the_by_product_in_the_gas_eV": {"r²SCAN+rVV10": -0.9, "rev-vdW-DF2": -0.85, "optB88-vdW": -1.02, "HSE06-D3(BJ)": -1.0, "ωB97M-V": -0.91, "spread": "0.17 eV (19%)"}, "desorption_barrier_of_the_by_product_eV": {"r²SCAN+rVV10": 0.4, "optB88-vdW": 0.43, "HSE06-D3(BJ)": 0.33, "ωB97M-V": 0.39}, "vibrations": "calculated", "log10_prefactor_per_second_at_400_C": 12.0}, "log10_rate_of_the_fastest_reaction_per_site_per_second": {"rev-vdW-DF2": [-3.3, -3.3, -3.3], "optB88-vdW": [-1.7, -2.0], "HSE06-D3(BJ)": [-3.0, -3.1, -3.1], "ωB97M-V": [-3.6, -3.6, -3.5]}}}, "inhibitor_layers": {"Si₃N₄": {"no_layer": "No layer was built, since by r²SCAN+rVV10 the whole molecule leaves within a second even at 100 °C, and no reaction that was found would leave a lasting product within an hour at 1 kPa and up to 400 °C."}, "SiO₂": {"form": "a layer of SiC₅H₁₃O₂ from Si(nPr)(OMe)₃, held by Si–O bonds, in place of some of the face's H (Si(nPr)(OMe)₃ + H* → SiC₅H₁₃O₂* + CH₄O)", "molecules_in_the_cell": 4, "molecules_per_nm2": 2.8, "height_Å": 4.7, "bonds_to_the_face": {"Si–O": {"for_each_molecule": 1.0, "mean_Å": 1.64}}, "hydrogen_bonds": {"the face's O–H to its O": {"for_each_molecule": 0.2, "mean_Å": 1.66}}, "share_of_the_face_hidden_from_above": 0.97, "widest_opening_from_above_Å": 0.7, "widest_opening_with_one_missing_Å": 4.2, "face's_protons_left_in_the_cell": {"O–H": 2}, "energy_of_adding_the_first_eV": {"r²SCAN+rVV10": -0.97, "rev-vdW-DF2": -0.94, "optB88-vdW": -1.12, "HSE06-D3(BJ)": -1.1, "ωB97M-V": -1.0, "spread": "0.18 eV (19%)"}, "loss_by_heat": {"equation": "C₅H₁₃O₂Si* + H* → C₃H₈ + C₂H₆O₂Si*", "doubts": ["The step C₅H₁₃O₂Si* + H* → C₃H₈ + C₂H₆O₂Si* uses up a cell's 2 remaining acidic H, so by itself it can take at most 2 of its 4 molecules, and only thins the layer.", "Some of these results are doubtful; see the notes after them."], "top_eV": {"r²SCAN+rVV10": 2.6, "rev-vdW-DF2": 2.54, "optB88-vdW": 2.65, "HSE06-D3(BJ)": 2.67, "ωB97M-V": 2.79, "spread": "0.25 eV (10%)"}, "reaction_energy_with_the_by_product_in_the_gas_eV": {"r²SCAN+rVV10": -0.63, "rev-vdW-DF2": -0.66, "optB88-vdW": -0.49, "HSE06-D3(BJ)": -0.66, "ωB97M-V": -0.55, "spread": "0.17 eV (27%)"}, "vibrations": "calculated", "log10_rate_per_molecule_per_second": {"r²SCAN+rVV10": [-11.5, -6.1, -2.7], "rev-vdW-DF2": [-10.9, -5.7, -2.3], "optB88-vdW": [-11.9, -6.5, -3.0], "HSE06-D3(BJ)": [-12.1, -6.6, -3.1], "ωB97M-V": [-13.3, -7.5, -3.8], "spread": [2.4, 1.8]}, "notes_on_the_results": {"doubts": ["A stretch of its way has no located saddle, and a higher one may lie there.", "The step C₅H₁₃O₃Si* + H* → C₅H₁₄O₃Si uses up a cell's 2 remaining acidic H, so by itself it can take at most 2 of its 4 molecules, and only thins the layer.", "The layer is crowded, in that its weakest molecule gains 0.3 eV less than a lone one in r²SCAN+rVV10. Any one molecule's loss can relieve that, so a fast loss may only thin the layer."]}}, "loss_by_H₂": {"equation": "C₅H₁₃O₂Si* + H₂ → C₅H₁₄O₂Si + H*", "doubts": ["Some of these results are doubtful; see the notes after them."], "top_eV": {"r²SCAN+rVV10": 2.55, "optB88-vdW": 2.57, "HSE06-D3(BJ)": 2.55, "ωB97M-V": 2.64}, "reaction_energy_with_the_by_product_in_the_gas_eV": {"r²SCAN+rVV10": 2.1, "rev-vdW-DF2": 1.87, "optB88-vdW": 2.33, "HSE06-D3(BJ)": 1.99, "ωB97M-V": 2.19, "spread": "0.46 eV (22%)"}, "vibrations": "calculated", "log10_rate_per_molecule_per_second": {"r²SCAN+rVV10": [-22.1, -16.5, -12.9], "rev-vdW-DF2": [-21.6, -16.1, -12.6], "optB88-vdW": [-22.2, -16.6, -13.0], "HSE06-D3(BJ)": [-22.1, -16.5, -12.9], "ωB97M-V": [-22.9, -17.1, -13.5], "spread": [1.3, 1.0, 0.9]}, "notes_on_the_results": {"doubts": ["This is of H₂'s binding. No bound state of the whole molecule was found.", "The layer is crowded, in that its weakest molecule gains 0.3 eV less than a lone one in r²SCAN+rVV10. Any one molecule's loss can relieve that, so a fast loss may only thin the layer."]}}, "notes_on_the_results": {"doubts": ["By r²SCAN+rVV10 this form wouldn't be taken up in 100 s at 100 Pa and then stay for a second, between 100 and 300 °C, so the layer may not form."]}}}, "precursor_on_a_full_layer": {"SiO₂": {"note": "These take the layer as given, though r²SCAN+rVV10 doesn't show it to stay at 250 or 400 or 550 °C.", "cell": "1.45 nm², with 181 atoms in the slab and its layer, 1×1 k-points and a cutoff of 540 eV", "not_searched": ["The clean face's reaction MoCl₅ → MoCl₄* + Cl* wasn't searched here."], "whole_molecule": {"held_by": "no bond or hydrogen bond, going by distances", "shortest_distances_Å": {"its Cl to an inhibitor's H": 2.76}, "bader_charge_of_the_bound_molecule_e": -0.02, "binding_energy_eV": {"r²SCAN+rVV10": -0.54, "rev-vdW-DF2": -0.48, "optB88-vdW": -0.68, "HSE06-D3(BJ)": -0.62, "spread": "0.20 eV (37%)"}, "vibrations": "estimated", "desorption": {"log10_rate_constant_per_second": {"r²SCAN+rVV10": [12.7, "at once", "at once"], "rev-vdW-DF2": ["at once", "at once", "at once"], "optB88-vdW": [11.4, 12.6, "at once"], "HSE06-D3(BJ)": [11.9, 13.0, "at once"]}}}, "log10_rate_of_the_fastest_reaction_per_site_per_second": {"r²SCAN+rVV10": [-18.3, -14.4, -11.8], "rev-vdW-DF2": [-19.6, -15.4, -12.7], "optB88-vdW": [-17.2, -13.5, -11.1], "HSE06-D3(BJ)": [-19.8, -15.5, -12.7], "spread": [2.6, 2.0]}, "other_reactions": [{"equation": "O–H* + MoCl₅ → O–MoCl₄* + HCl", "doubts": ["Its way in between the inhibitors wasn't followed all the way from the gas, and may have a higher point."], "r²SCAN+rVV10": {"top_eV": 2.46, "reaction_energy_with_the_by_product_in_the_gas_eV": 1.54}, "notes_on_the_results": {"doubts": ["In DFT its products didn't keep the equation's bonds while they lay together on the surface, so only their energy apart is given."]}}]}}, "precursor_on_a_layer_with_one_molecule_missing": {"SiO₂": {"note": "These take the layer as given, though r²SCAN+rVV10 doesn't show it to stay at 250 or 400 or 550 °C.", "cell": "1.45 nm², with 161 atoms in the slab and its layer, 1×1 k-points and a cutoff of 540 eV", "not_searched": ["The clean face's reaction MoCl₅ → MoCl₄* + Cl* wasn't searched here."], "whole_molecule": {"held_by": "bonding of its Mo to the face's O", "shortest_distances_Å": {"its Mo to the face's O": 2.37}, "height_of_its_Mo_above_the_undisturbed_layer's_highest_heavy_atom_Å": -2.2, "bader_charge_of_the_bound_molecule_e": -0.08, "binding_energy_eV": {"r²SCAN+rVV10": -1.16, "rev-vdW-DF2": -0.99, "optB88-vdW": -1.34, "HSE06-D3(BJ)": -1.22, "spread": "0.35 eV (30%)"}, "vibrations": "estimated", "desorption": {"log10_prefactor_per_second_at_400_C": 18.0, "log10_rate_constant_per_second": {"r²SCAN+rVV10": [7.3, 9.7, 11.2], "rev-vdW-DF2": [8.9, 10.9, 12.2], "optB88-vdW": [5.5, 8.3, 10.1], "HSE06-D3(BJ)": [6.7, 9.2, 10.8], "spread": [3.4, 2.6, 2.1]}}}, "fastest_reaction_by_r²SCAN+rVV10_at_400_C": {"equation": "O–H* + MoCl₅ → O–MoCl₄* + HCl", "sort": "exchange of its Cl with the face's O–H", "lengths_at_its_top_Å": {"O–H, parting": 1.52, "H–Cl, forming": 1.36, "Mo–O, forming": 1.9}, "barrier_eV": {"r²SCAN+rVV10": 1.03, "rev-vdW-DF2": 1.06, "optB88-vdW": 1.04, "HSE06-D3(BJ)": 1.06, "spread": "0.03 eV (3%)"}, "top_eV": {"r²SCAN+rVV10": -0.13, "rev-vdW-DF2": 0.07, "optB88-vdW": -0.31, "HSE06-D3(BJ)": -0.16, "spread": "0.38 eV (292%)"}, "vibrations": "calculated and from the clean face and estimated", "log10_prefactor_per_second_at_400_C": 13.2}, "log10_rate_of_the_fastest_reaction_per_site_per_second": {"r²SCAN+rVV10": [0.1, -0.1, -0.3], "rev-vdW-DF2": [-1.8], "optB88-vdW": [1.8, 1.2, 0.8], "HSE06-D3(BJ)": [0.4, 0.1, -0.1]}, "other_reactions": [{"equation": "O–[C₅H₁₃O₂Si]* + MoCl₅ → O–MoCl₄* + [C₅H₁₃O₂Si]Cl, where the inhibitor's group is in square brackets", "r²SCAN+rVV10": {"top_eV": 1.29}}]}}, "comparison": {"about": "These are calculated steps on ideal slabs, and no forecast of whether or where a film grows, even where the methods agree. A rule that we built on such steps called 22 of 50 published cases of selective deposition rightly (44%), where always saying “no selectivity” gets 25. What follows comes from the same states as the rates above. The precursor's uptake is how often an empty site gains it for at least a second. Where the bound molecule stays that long, every collision is assumed to count, less any that a calculated saddle before that state turns back. Otherwise it's the collisions times the chance of its likeliest reaction that leaves its central atom there. It has a range where a product can fall back or carry that atom off, or where the whole molecule, if it ignored its neighbours, would fill most sites but leaves within a second, as the further step that uses that state up takes a second or no time. Where r²SCAN+rVV10 has a by-product leave within that second, its calculated exit is the further step, and gives no range. By our own criterion the inhibitor stays where a lone molecule takes the layer's form within 100 s at 100 Pa, and then can't return to the gas within a second. A form that loses an H to a metal, or an acidic one to a bare metallic nitride's N or a metal's adsorbed O (whose hop to the metal is assumed), stays instead unless it's over 0.2 eV uphill in free energy, with that H adsorbed or gone as H₂ at 0.1 Pa, and always where we lack the H's energy. The layer is then taken to be complete, unless heat removes one of its molecules, or takes one over the top of a scission on a metal (other than a β hydrogen's), within a second, which may only thin it, and the precursor then has no rate. Nor has it where a form that wouldn't last crosses such a top, or loses one of two fragments other than H, sooner than it returns to the gas. Otherwise, where no form stays the surface is taken to be clean, though a few molecules may still break there, and where only another form does, whose layer wasn't calculated, the precursor has no rate. A layer is full by our own cut-off on what a further molecule gains, and a missing molecule's site is as it was before the inhibitor came. Further bonds, cross-links and reactions of a molecule's leftover ligands are left out, and only a few sorts of loss were searched. A form that has given off a by-product is assumed not to return, though on a hydroxylated oxide it might, by taking a neighbouring OH's proton.", "the_inhibitor's_fate": {"Si₃N₄": {"r²SCAN+rVV10": ["reacts too slowly to stay", "reacts too slowly to stay", "reacts too slowly to stay"], "rev-vdW-DF2": ["reacts too slowly to stay", "reacts too slowly to stay", "reacts too slowly to stay"], "optB88-vdW": ["reacts too slowly to stay", "reacts too slowly to stay", "reacts too slowly to stay"], "HSE06-D3(BJ)": ["reacts too slowly to stay", "reacts too slowly to stay", "reacts too slowly to stay"], "ωB97M-V": ["reacts too slowly to stay", "reacts too slowly to stay", "reacts too slowly to stay"]}, "SiO₂": {"r²SCAN+rVV10": ["reacts too slowly to stay", "reacts too slowly to stay", "reacts too slowly to stay"], "rev-vdW-DF2": ["reacts too slowly to stay", "reacts too slowly to stay", "reacts too slowly to stay"], "optB88-vdW": ["stays", "stays", "reacts too slowly to stay"], "HSE06-D3(BJ)": ["reacts too slowly to stay", "reacts too slowly to stay", "reacts too slowly to stay"], "ωB97M-V": ["reacts too slowly to stay", "reacts too slowly to stay", "reacts too slowly to stay"]}}, "log10_of_the_precursor's_uptake_on_Si₃N₄_over_that_on_SiO₂": {"without the inhibitor": {"r²SCAN+rVV10": [1.7, 1.7], "rev-vdW-DF2": ["1.5 to 2.5"], "optB88-vdW": [0.0, 0.4, 0.5], "HSE06-D3(BJ)": [0.3, 1.1]}}, "at_400_C": {"the inhibitor": "By r²SCAN+rVV10, on Si₃N₄ the inhibitor reacts too slowly to stay, and on SiO₂ it reacts too slowly to stay. On SiO₂ the inhibitor would react in about 10^3.2 s, so a longer dose or a slightly lower barrier would leave some of it. By optB88-vdW, on SiO₂ it stays.", "without the inhibitor": "By r²SCAN+rVV10, on Si₃N₄ the precursor is taken up by reacting (N–H* + MoCl₅ → N–MoCl₄* + HCl), at about 10^4 s⁻¹. On Si₃N₄ that uptake is an empty site's, but most sites hold the whole molecule, and so react at about 10^2 s⁻¹. On SiO₂ the precursor is taken up by reacting (O–H* + MoCl₅ → O–MoCl₄* + HCl), at about 10^2 s⁻¹. On SiO₂ that reaction may have an easier way than the one that is given, so the rate may be too low. Its calculated uptake is at least tenfold faster on Si₃N₄ by r²SCAN+rVV10, rev-vdW-DF2 and HSE06-D3(BJ), but within tenfold on the two by optB88-vdW. It's over 1 s⁻¹ on both by all 4 methods."}}, "run_times": {"about": "Measured hours of all the calculations that this pair draws on, most of which other records share. A card is a GPU.", "programs": ["dft", "dft", "PET-MAD-S 1.6.0", "simple-dftd3 1.7"], "r²SCAN+rVV10": {"core_hours": 435.05}, "rev-vdW-DF2": {"core_hours": 22.71}, "optB88-vdW": {"core_hours": 23.2}, "HSE06-D3(BJ)": {"core_hours": 1.66, "card_hours": 0.38}, "ωB97M-V": {"core_hours": 0.59, "card_hours": 0.27}, "searches, and other runs": {"core_hours": 425.21, "card_hours": 0.2}}}